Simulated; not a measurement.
{"formula": "Mg2ScPN4", "space_group": "Pmn2_1", "property": "band gap under pressure", "method": {"name": "r²SCAN, from cells of slightly less and more volume with the shape and atoms relaxed, at 0 K", "program": "dft", "known_error": "In our tests of r²SCAN on nine mostly stiff crystals without moments, the gap's dE/d ln V was on average 1.0 eV from the measured one and its dE/dP 7 meV per GPa, though a soft crystal's error per GPa can be many times that."}, "notes": ["The remaining notes are on the crystal's structure and ground state.", "The gap in r²SCAN is typically 20 to 30% too narrow, by our tests."], "structure": {"cell": {"a": 6.576, "b": 5.624, "c": 5.061}, "sites": [["Mg", "4b", 0.2466, 0.1687, 0], ["Sc", "2a", 0, 0.3514, 0.4945], ["P", "2a", 0, 0.6761, 0.0139], ["N", "2a", 0, 0.3913, 0.9169], ["N", "2a", 0, 0.6855, 0.3401], ["N", "4b", 0.2111, 0.8102, 0.9113]], "relaxed_in": "r²SCAN", "starting_structure": "a calculated one from the Alexandria database"}, "values": {"gap_slope_with_pressure_meV_per_GPa": 13.7, "gap_slope_with_log_volume_eV": -2.09, "least_direct_gap_slope_with_log_volume_eV": -2.16, "hydrostatic_bulk_modulus_GPa": 152}, "ground_state": {"method": "r²SCAN", "program": "dft", "energy_above_hull_meV_per_atom": 92, "band_gap_eV": 3.15, "magnetic_order": "none"}, "notes_on_the_results": {"notes": ["With 2% less and more volume (steps of 0.02 in ln V), and the shape and atoms relaxed, the pressure changes by +3.16 and −2.93 GPa, which is a bulk modulus of 152 GPa. Each 1% of volume changes a by 0.18%, b by 0.35% and c by 0.47%.", "The r²SCAN gap changes by +43 meV when squeezed and by −41 meV when stretched, so dE/d ln V is −2.09 eV and dE/dP is 13.7 meV per GPa.", "The least direct gap changes by +43 meV when squeezed and by −43 meV when stretched, so its dE/d ln V is −2.16 eV and its dE/dP is 14.2 meV per GPa."]}, "run_times": {"this_property": ["r²SCAN relaxation in a fixed cell, 8 runs (16 atoms, 200 k-points): from 7 s (2 steps) to 30 s (5 steps) on 16 vCPUs, summing to 2.0 min.", "r²SCAN single point with band energies, 3 runs (16 atoms, 48 k-points, bands at 45 k-points): 25 to 34 s each on 4 vCPUs (Intel Xeon), summing to 84 s.", "Together these used 37 vCPU-minutes."]}}